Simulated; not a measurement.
{"material": "amorphous SiO₂/largely crystalline HfO₂ with an oxide layer of 75% Tb and 25% Sc", "family": "dipole layers between amorphous silica and largely crystalline hafnia", "design": {"dopant": "Sc", "codopant": "Tb", "share": 75}, "added_cations_1e14_per_cm2": {"Sc": 1.81, "Tb": 5.44}, "method": "Learned potentials made this structure. NEP89 quenched the two films, and PET-MAD relaxed them, and then, with every mass set to 25 u, melted the middle of the stack at 5000 K, held it at 3200 K for 4.5 ps, cooled it to 1400 K in 9 ps and then to 100 K, and relaxed it. r²SCAN in our DFT code at 500 eV (PAW, Γ point, dipole correction) then relaxed it for up to 12 steps, towards 0.12 eV/Å. Atoms tagged 0 stayed where the potentials put them, and those tagged 2 moved as one body. The undoped stacks' and crystalline oxides' values were calculated beforehand in our DFT code, with the same PAW files. A threshold shift is the vacuum step of a blank, which is the same stack with a layer of HfO₂, less this stack's. The learned potential is poor for open 4f shells, so it melted Y in place of Tb, and only the DFT relaxation tells the two apart. There Tb is trivalent, with its 4f electrons held in the core, so their levels are left out of the gap.", "check_against_measurements": "This method missed its check: for six elements, differences between mean shifts were 0.32 V off, where 0.25 was allowed and predicting no change gives 0.44. That supports a large change's direction, and not its size. The other quantities are unchecked. Measured with Sc alone, in other stacks: −0.05 V for a whole film of its oxide, with fixed charge taken out (Adachi et al., ECS Transactions 11(4), 157, 2007). No measured shift was compared for Tb.", "limits": "There is no silicon channel, gate metal or fixed charge, and the layer was put at the interface by hand. The potentials have no explicit long-range electrostatics. PET-MAD's energies favour large dipoles more than r²SCAN's do, so it probably exaggerates differences between layers. The slab's free faces can set its gap. The melt's height is fixed by an assumed volume for each oxide, which the added thickness mostly repeats.", "note": "This is one small glass. Its step scatters from glass to glass by 0.6 to 1.2 V, depending on the layer, so only the mean of many is a prediction. A state's shares are as our DFT code divides it among the atoms, and another division would give other shares.", "caution": "Some of these results are doubtful; see the notes after them.", "zero_of_the_shifts": "The blank only adds HfO₂ to HfO₂, which should shift nothing, yet its vacuum step lies 0.26 ± 0.05 V from that of the stack with no layer, for an unknown cause. So the zero of these shifts is unsure by about that much, and those from the blank were mostly more negative than the measured ones. This layer's mean shift is negative from the blank and positive from the stack with no layer, so the calculation doesn't show which way it moves a threshold.", "threshold_shift_of_all_cells_V": {"mean": -0.254, "standard_error": 0.078, "cells": 127, "mean_from_the_stack_with_no_layer": 0.014}, "r2SCAN": {"vacuum_step_hafnia_less_silica_eV": -1.704, "slab_gap_eV": 4.128, "highest_filled_state_shares": {"Si": 0.01, "O": 0.95, "Hf": 0.04, "Sc": 0.0, "Tb": 0.01}, "lowest_empty_state_shares": {"Si": 0.0, "O": 0.39, "Hf": 0.6, "Sc": 0.0, "Tb": 0.0}, "threshold_shift_V": 0.308, "largest_force_left_eV_per_angstrom": 0.536, "dopants": {"Sc": {"effective_coordination_number": 5.33, "oxygen_bond_angstrom": 2.109, "share_of_its_oxygens_on_Si": 0.73, "share_of_its_oxygens_on_Hf": 0.36}, "Tb": {"effective_coordination_number": 5.44, "oxygen_bond_angstrom": 2.285, "share_of_its_oxygens_on_Si": 0.32, "share_of_its_oxygens_on_Hf": 0.68}}, "Si_O_Si_bridges": 41, "oxygens_on_one_Si": 14, "O_O_bonds": 0}, "structure_from_the_learned_potentials": {"cell_angstrom": [10.5, 10.5, 29.0], "elements": "Si O O Si O O O O O O O O O O Si O O O O Si O Si O Si O O O Si O O Si O Si Si O O O O O Si O O Si Si Si Si Si O O O O O O Si Si O O O Si Si Si Si O O O O O O Si Si O O O O Hf O O Hf Hf O O Hf O O O O O Hf Hf O O Hf Hf O O Hf O O O O O Hf O O O Hf Hf Hf O O Hf O O O Hf O O O O O O O O Hf O Hf Hf Hf Hf O O O O O O O O Hf Hf Hf Hf O O O Sc O O Tb Tb O O O Tb Sc O O O O Tb Tb O O O Tb", "tags": "10011111001101001000000010101101100110010001010000011001001111001111100122122122222111111222112121112121222112121222112211221121211122121222111111111111111111111111", "positions_angstrom": [[5.519, 5.156, 10.08], [6.033, 1.217, 6.453], [3.886, 8.082, 8.769], [1.949, 5.328, 13.915], [1.726, 1.613, 12.932], [9.055, 5.317, 12.002], [2.041, 10.114, 11.256], [6.831, 5.904, 10.74], [4.447, 2.524, 8.18], [1.002, 2.716, 5.416], [10.305, 2.248, 15.149], [8.862, 3.293, 9.32], [8.086, 0.843, 8.139], [1.427, 7.894, 9.849], [3.244, 1.565, 8.709], [6.092, 9.52, 7.985], [0.127, 5.064, 9.923], [9.304, 9.105, 8.188], [6.905, 5.936, 6.182], [1.547, 9.244, 6.02], [5.449, 5.414, 8.432], [9.769, 4.477, 8.649], [0.288, 3.91, 7.549], [2.596, 6.413, 6.143], [8.434, 9.497, 10.459], [10.462, 9.365, 5.741], [9.956, 0.949, 9.852], [6.982, 0.121, 7.155], [1.118, 5.116, 12.493], [5.571, 3.596, 10.454], [2.14, 1.703, 6.031], [6.973, 5.55, 13.506], [3.984, 6.687, 12.204], [4.805, 9.402, 8.956], [7.857, 9.764, 6.087], [10.228, 3.035, 11.564], [2.759, 7.828, 12.075], [8.753, 5.523, 7.959], [1.642, 5.239, 5.545], [4.671, 8.381, 15.803], [5.622, 3.816, 6.281], [9.032, 7.354, 6.124], [8.516, 5.862, 6.395], [9.223, 2.269, 10.53], [4.952, 2.414, 6.629], [2.603, 1.092, 11.703], [9.152, 8.893, 6.553], [4.192, 6.049, 6.124], [2.104, 0.169, 5.479], [2.278, 7.878, 5.438], [9.487, 4.816, 5.534], [2.814, 1.893, 10.246], [0.064, 8.413, 11.868], [5.515, 5.344, 6.796], [2.284, 7.912, 8.52], [5.302, 9.821, 10.453], [2.138, 6.531, 7.698], [2.01, 1.713, 7.667], [8.971, 10.342, 9.17], [1.557, 8.575, 11.296], [10.433, 4.68, 11.507], [7.628, 6.063, 12.149], [3.814, 0.082, 8.547], [1.738, 9.137, 7.624], [1.321, 6.552, 14.802], [8.303, 0.083, 15.65], [4.224, 5.876, 10.812], [2.039, 3.944, 14.742], [9.019, 8.911, 11.856], [0.465, 4.179, 5.959], [3.65, 2.209, 5.682], [3.471, 5.713, 13.401], [7.27, 10.126, 23.517], [2.022, 3.115, 23.535], [7.275, 8.293, 19.463], [2.022, 10.12, 23.522], [4.466, 6.612, 23.584], [1.674, 8.377, 19.401], [5.894, 3.115, 22.043], [9.71, 3.119, 23.581], [7.27, 3.123, 23.511], [0.649, 10.121, 22.051], [9.711, 6.622, 23.574], [3.612, 8.757, 14.611], [6.169, 1.334, 17.701], [5.626, 8.326, 18.346], [8.443, 6.619, 18.833], [4.949, 3.137, 18.142], [7.426, 4.819, 19.422], [2.022, 6.622, 23.533], [4.466, 3.11, 23.578], [0.652, 3.122, 22.06], [1.828, 5.027, 19.4], [6.117, 3.24, 19.851], [10.035, 4.87, 21.765], [4.858, 10.332, 18.424], [2.058, 8.368, 21.571], [0.784, 10.134, 19.942], [1.111, 3.106, 19.781], [5.989, 7.508, 15.546], [7.306, 8.37, 21.566], [9.708, 6.502, 17.258], [10.033, 8.371, 21.759], [0.66, 5.119, 17.768], [2.061, 4.873, 21.578], [8.564, 8.37, 23.148], [3.314, 1.363, 23.156], [5.671, 1.256, 15.469], [0.663, 6.625, 19.983], [7.308, 4.878, 21.562], [1.734, 1.291, 18.994], [4.465, 10.113, 23.581], [8.618, 3.366, 18.844], [9.711, 10.12, 23.574], [8.561, 1.37, 23.145], [7.305, 1.371, 21.559], [6.219, 10.162, 19.942], [6.065, 6.497, 19.97], [10.034, 1.374, 21.761], [4.778, 1.364, 21.759], [3.66, 7.497, 16.779], [6.137, 5.033, 17.824], [4.784, 4.866, 21.768], [3.314, 8.362, 23.157], [5.203, 3.226, 16.196], [4.67, 6.504, 18.332], [8.562, 4.87, 23.148], [9.757, 9.93, 16.824], [5.896, 10.116, 22.048], [0.9, 10.006, 15.663], [7.075, 2.513, 14.59], [0.708, 8.093, 17.599], [2.058, 1.375, 21.571], [4.782, 8.364, 21.766], [8.786, 4.972, 16.372], [7.271, 6.622, 23.527], [2.937, 9.779, 18.623], [0.652, 6.621, 22.056], [5.9, 6.616, 22.053], [3.317, 4.864, 23.161], [1.893, 1.984, 14.978], [3.592, 4.611, 18.47], [3.112, 6.869, 19.465], [1.738, 2.091, 17.141], [1.85, 8.238, 15.697], [8.863, 9.937, 13.067], [3.79, 1.634, 18.902], [8.81, 1.483, 13.838], [7.965, 1.245, 19.256], [9.989, 1.104, 18.069], [4.146, 0.943, 12.214], [6.05, 10.267, 13.939], [7.586, 8.685, 14.549], [4.588, 9.473, 12.844], [5.063, 9.87, 16.446], [8.486, 9.545, 18.574], [3.779, 1.336, 15.046], [8.072, 7.669, 12.383], [6.787, 4.613, 15.402], [5.821, 1.585, 10.94], [9.07, 8.012, 16.091], [7.963, 1.791, 11.434], [5.228, 7.632, 12.57], [10.183, 3.177, 17.143]]}, "structure_after_r2SCAN": {"cell_angstrom": [10.5, 10.5, 29.0], "elements": "Si O O Si O O O O O O O O O O Si O O O O Si O Si O Si O O O Si O O Si O Si Si O O O O O Si O O Si Si Si Si Si O O O O O O Si Si O O O Si Si Si Si O O O O O O Si Si O O O O Hf O O Hf Hf O O Hf O O O O O Hf Hf O O Hf Hf O O Hf O O O O O Hf O O O Hf Hf Hf O O Hf O O O Hf O O O O O O O O Hf O Hf Hf Hf Hf O O O O O O O O Hf Hf Hf Hf O O O Sc O O Tb Tb O O O Tb Sc O O O O Tb Tb O O O Tb", "tags": "10011111001101001000000010101101100110010001010000011001001111001111100122122122222111111222112121112121222112121222112211221121211122121222111111111111111111111111", "positions_angstrom": [[5.649, 5.092, 10.025], [6.033, 1.217, 6.453], [3.886, 8.082, 8.769], [1.953, 5.254, 13.797], [1.458, 1.454, 12.785], [9.155, 5.109, 12.048], [2.267, 9.982, 11.284], [7.056, 5.801, 10.502], [4.447, 2.524, 8.18], [1.002, 2.716, 5.416], [10.065, 2.323, 14.852], [8.895, 3.276, 9.291], [8.086, 0.843, 8.139], [1.353, 7.904, 9.806], [3.244, 1.565, 8.709], [6.092, 9.52, 7.985], [0.109, 5.171, 9.862], [9.304, 9.105, 8.188], [6.905, 5.936, 6.182], [1.547, 9.244, 6.02], [5.449, 5.414, 8.432], [9.769, 4.477, 8.649], [0.288, 3.91, 7.549], [2.596, 6.413, 6.143], [8.571, 9.555, 10.46], [10.462, 9.365, 5.741], [10.108, 0.933, 9.691], [6.982, 0.121, 7.155], [1.286, 5.116, 12.296], [5.688, 3.556, 10.465], [2.14, 1.703, 6.031], [6.9, 5.675, 13.212], [4.086, 6.609, 12.218], [4.805, 9.402, 8.956], [7.857, 9.764, 6.087], [10.503, 3.016, 11.326], [2.831, 7.65, 11.882], [8.753, 5.523, 7.959], [1.642, 5.239, 5.545], [4.3, 8.209, 15.411], [5.622, 3.816, 6.281], [9.032, 7.354, 6.124], [8.516, 5.862, 6.395], [9.419, 2.236, 10.414], [4.952, 2.414, 6.629], [2.476, 1.098, 11.63], [9.152, 8.893, 6.553], [4.192, 6.049, 6.124], [2.104, 0.169, 5.479], [2.278, 7.878, 5.438], [9.487, 4.816, 5.534], [2.639, 1.869, 10.192], [0.182, 8.475, 11.96], [5.515, 5.344, 6.796], [2.284, 7.912, 8.52], [5.245, 9.746, 10.484], [2.138, 6.531, 7.698], [2.01, 1.713, 7.667], [9.016, 10.368, 9.123], [1.617, 8.496, 11.253], [10.559, 4.648, 11.398], [7.791, 5.97, 11.925], [3.814, 0.082, 8.547], [1.738, 9.137, 7.624], [1.189, 6.478, 14.561], [7.757, 0.196, 15.356], [4.438, 5.808, 10.871], [1.972, 3.837, 14.561], [9.112, 8.88, 11.815], [0.465, 4.179, 5.959], [3.65, 2.209, 5.682], [3.539, 5.667, 13.437], [6.857, 10.091, 23.03], [1.609, 3.08, 23.048], [6.86, 8.241, 19.002], [1.609, 10.085, 23.036], [4.052, 6.577, 23.097], [1.312, 8.335, 18.91], [5.481, 3.08, 21.556], [9.296, 3.084, 23.094], [6.856, 3.088, 23.024], [0.236, 10.086, 21.564], [9.298, 6.587, 23.088], [3.269, 8.727, 14.259], [5.802, 1.249, 17.242], [5.211, 8.255, 17.915], [8.032, 6.579, 18.414], [4.576, 3.064, 17.64], [7.022, 4.786, 18.965], [1.608, 6.587, 23.046], [4.052, 3.075, 23.092], [0.238, 3.086, 21.573], [1.467, 5.001, 18.924], [5.698, 3.194, 19.362], [9.621, 4.835, 21.278], [4.5, 10.242, 17.857], [1.645, 8.333, 21.084], [0.42, 10.085, 19.471], [0.712, 3.092, 19.335], [5.478, 7.094, 15.294], [6.893, 8.334, 21.079], [9.307, 6.504, 16.852], [9.62, 8.336, 21.272], [0.296, 5.14, 17.322], [1.648, 4.838, 21.091], [8.151, 8.335, 22.661], [2.901, 1.328, 22.669], [5.462, 1.142, 15.04], [0.269, 6.608, 19.497], [6.895, 4.843, 21.075], [1.479, 1.237, 18.68], [4.052, 10.078, 23.094], [8.223, 3.339, 18.481], [9.298, 10.085, 23.087], [8.148, 1.335, 22.658], [6.892, 1.336, 21.072], [5.77, 10.112, 19.453], [5.641, 6.44, 19.498], [9.62, 1.338, 21.274], [4.365, 1.328, 21.273], [3.191, 7.546, 16.444], [5.729, 4.971, 17.38], [4.37, 4.831, 21.281], [2.9, 8.327, 22.67], [5.088, 3.123, 15.713], [4.275, 6.435, 17.861], [8.148, 4.835, 22.661], [9.283, 9.934, 16.406], [5.482, 10.081, 21.562], [0.502, 10.109, 15.299], [6.592, 2.396, 13.734], [0.287, 8.114, 17.14], [1.645, 1.34, 21.084], [4.368, 8.329, 21.279], [8.37, 4.96, 16.021], [6.858, 6.586, 23.04], [2.567, 9.756, 18.139], [0.239, 6.586, 21.569], [5.487, 6.581, 21.567], [2.904, 4.828, 22.674], [1.616, 1.852, 14.814], [3.196, 4.543, 17.935], [2.728, 6.792, 19.021], [1.364, 2.045, 16.888], [1.491, 8.301, 15.295], [8.739, 9.766, 13.075], [3.487, 1.565, 18.497], [8.619, 1.403, 13.615], [7.525, 1.206, 18.804], [9.475, 1.062, 17.621], [3.967, 1.086, 12.248], [5.829, 10.268, 13.431], [7.068, 8.464, 14.055], [4.32, 9.477, 12.364], [5.01, 9.628, 15.92], [8.081, 9.472, 18.138], [3.484, 1.151, 15.141], [8.209, 7.557, 12.114], [6.339, 4.829, 15.077], [5.971, 1.818, 11.605], [8.6, 7.987, 15.673], [8.219, 1.736, 11.366], [5.236, 7.683, 12.61], [9.822, 3.159, 16.853]]}, "notes_on_the_results": {"known_limit": "Where our DFT code holds a lanthanide's 4f shell in the core, it uses pslibrary's PAW files with an added f projector. That projector was set by agreement with VASP, so a repeat in VASP isn't wholly independent. "}, "run_times": ["melt and quench of 2 cells with the learned potential PET-MAD, 64 runs (164 atoms): 1,965 to 4,419 s each on 4 vCPUs (AMD EPYC, Intel Xeon).", "r²SCAN relaxation in our DFT code, 128 runs (164 atoms): 109 to 863 s each on 16 vCPUs (AMD EPYC, Intel Xeon).", "HSE06 single point in our DFT code, 4 runs (164 atoms): 542 to 845 s each on 16 vCPUs (AMD EPYC, Intel Xeon)."]}